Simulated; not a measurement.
{"formula": "Sc6SeS5", "space_group": "C2/m", "property": "surface energy and work function", "of": {"face": "(1 0 -1)", "termination": "Sc6SeS5, with Sc6SeS5 at 2.63 Å beneath it as cut"}, "method": {"name": "r²SCAN on a slab", "program": "dft", "known_error": "In our r²SCAN tests, work functions were 0.2 eV too low on average and up to 0.7 (37 faces of 16 crystals), and five elements' mean surface energies within 21% of measurement; compounds' are untested."}, "notes": ["The surface stress is rough: in our test on one face of a metal, it went from 0.8 to 1.9 N/m with the mesh and the thickness.", "The cut breaks 16.9 Sc–Sc (3.50 to 3.67 Å), 12.1 Sc–S (2.53 to 2.66 Å) and 2.4 Sc–Se (2.73 Å) bonds per nm², for the two new faces together.", "The slab is bare and stoichiometric. A learned potential (PET-OMat) chose its cut and starting positions, from which r²SCAN relaxed it. A reconstruction may have been missed, and no other thickness was tried."], "values": {"surface_energy_J_per_m2": 0.61, "work_function_eV": 2.72, "tensile_surface_stress_averaged_over_directions_N_per_m": 2.4, "outer_atoms_move_out_from_slab_middle_A": {"Sc": {"least": -0.23, "greatest": -0.11}, "S": {"least": 0.1, "greatest": 0.21}, "Se": 0.3}}, "structure": {"cell": {"a": 6.432, "b": 11.148, "c": 6.439, "beta": 109.48}, "sites": [["Sc", "4i", 0.2545, 0, 0.735], ["Sc", "8j", 0.2395, 0.3273, 0.7329], ["Se", "2a", 0, 0, 0], ["S", "2d", 0, 0.5, 0.5], ["S", "4g", 0, 0.3331, 0], ["S", "4h", 0, 0.1626, 0.5]], "relaxed_in": "r²SCAN", "starting_structure": "a calculated one from the Alexandria database", "slab": {"atoms": 48, "thickness_A": 10.5, "surface_cell": {"a": 7.43, "b": 11.15, "gamma": 90.0}}}, "ground_state": {"method": "r²SCAN", "program": "dft", "energy_above_hull_meV_per_atom": 31, "magnetic_order": "none"}, "run_times": {"this_property": ["The learned potential PET-OMat, first guess at the structure, which DFT may not use (12 atoms): 7 s on 4 vCPUs (Intel Xeon).", "The learned potential PET-OMat, screening and relaxations of candidate slabs, 3 runs (at most 112 atoms): from 37 s (1 face) to 4.2 min (17 faces) on 16 vCPUs (AMD EPYC), summing to 6.0 min.", "r²SCAN relaxation in a fixed cell, 2 runs (48 atoms, 20 k-points, cell with vacuum): 4 s (4 steps) and 4 s (5 steps) on one H100 GPU.", "r²SCAN single point, 3 runs: from 4 s (12 atoms, 1,050 k-points) to 4 s (48 atoms, 42 k-points, cell with vacuum) on one H100 GPU, summing to 12 s.", "r²SCAN single point (12 atoms, 1,000 k-points): 46 s on 4 vCPUs (AMD EPYC).", "r²SCAN relaxation in a fixed cell (24 atoms, 36 k-points, cell with vacuum, 5 steps): 38 s on 16 vCPUs (AMD EPYC).", "r²SCAN single point, 2 runs: 30 s (12 atoms, 972 k-points) and 38 s (24 atoms, 81 k-points, cell with vacuum) on 16 vCPUs (AMD EPYC).", "Together these used 2.1 vCPU-hours and 20 s of an H100.", "These runs were for 3 cuts of its faces together."]}}